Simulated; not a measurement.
{"formula": "Fr2YbAgCl6", "space_group": "Fm-3m", "property": "band gap", "method": {"name": "HSE06, without phonons or spin–orbit coupling", "program": "dft", "known_error": "We have no test on such magnets, and in our tests on 44 magnetic insulators of 3d metals HSE06 missed the measured gap by 0.7 eV on average."}, "notes": ["Whether the gap is direct is judged in the zone of the magnetic cell, which is twice as large as the crystal's primitive cell and folds its bands.", "HSE06 with spin–orbit coupling isn't set up here for magnets.", "Spin–orbit coupling, which is left out, splits a partly filled f shell, and may change this gap markedly.", "The remaining notes are on the crystal's structure and ground state.", "Nearly all the compounds of Fr from which the hull is built are copies of like elements' compounds, so a missing competing phase is likelier than usual.", "r²SCAN binds trivalent Yb too weakly, by about 0.6 eV for each Yb atom beyond its usual error, and divalent YbCl₂ by 0.4, in our tests against measurement. It also puts Yb's filled 4f levels too high, which narrows the gap of a compound of divalent Yb or closes it.", "r²SCAN+rVV10 can choose the wrong magnetic order, or give one to a crystal that really has none."], "caution": "The crystal's structure or ground state is in some doubt; see the notes after the results.", "structure": {"cell": {"a": 10.584}, "sites": [["Fr", "8c", 0.25, 0.25, 0.25], ["Ag", "4a", 0, 0, 0], ["Yb", "4b", 0.5, 0.5, 0.5], ["Cl", "24e", 0.2546, 0, 0]], "relaxed_in": "r²SCAN+rVV10", "starting_structure": "a guess, made by putting other elements into another crystal's structure, with its cell estimated from like compounds, by learned potentials and a fit to DFT's volumes"}, "values": {"band_gap_eV": 2.61, "gap_type": "direct", "least_direct_gap_eV": 2.61, "band_gap_with_spin_orbit_eV": null, "sizes_of_the_largest_moments_within_atomic_spheres_μB": {"Yb": 0.98}}, "ground_state": {"method": "r²SCAN+rVV10", "program": "dft", "energy_above_hull_meV_per_atom": 0, "band_gap_eV": 0.16, "magnetic_order": "antiferromagnetic"}, "notes_on_the_results": {"notes": ["The remaining notes are on the crystal's structure and ground state.", "In its magnetic order, a distortion strains the crystal by up to 0.3% and shifts atoms by up to 0.02 Å, which is averaged out in the structure that is given."]}, "run_times": {"this_property": ["HSE06 single point with band energies, 2 runs (20 atoms, 16 k-points, bands at 3 k-points, spin-polarised): 5.9 to 13 min each on 32 vCPUs."]}}